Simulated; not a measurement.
{"formula": "LaPt4Sn12", "space_group": "Im-3", "property": "Bader charges", "method": {"name": "r²SCAN, with Bader's analysis of the density", "program": "our DFT code", "known_error": "In our tests on over 100 crystals, our DFT code's and VASP's mean charges of an element differed by 0.01 e in the median, and by about 0.3 e at most, in perchlorates, where our DFT code's match a calculation with all the electrons."}, "notes": ["A Bader charge is not an oxidation state: in a salt it's usually smaller, and in an alloy it also counts how the atoms share the space.", "Our own script averages the atoms' charges, and gives any maximum of the density on a bond between two like atoms of a non-metal or metalloid to those atoms.", "Electrons between the atoms, as in an electride, count as an atom's unless the density has a maximum there.", "The values leave out spin–orbit coupling.", "The remaining notes are on the crystal's structure and ground state.", "r²SCAN puts grey tin, the reference for Sn, about 0.1 eV per atom too far below white tin, the metal (against the real difference in Mehl et al., arXiv:2010.07168). So a metal's formation energy can be about 0.1 eV too high for each Sn atom, as our fit to measured intermetallics also finds, with a wide scatter. That changes its energy above the hull only where elemental Sn is a competing phase."], "values": {"mean_charges_e": {"La": 1.51, "Pt": -1.26, "Sn": 0.29}, "mean_basin_volumes_Å3": {"La": 25.7, "Pt": 25.0, "Sn": 24.7}}, "structure": {"cell": {"a": 9.454}, "sites": [["La", "2a", 0, 0, 0], ["Pt", "8c", 0.25, 0.25, 0.25], ["Sn", "24g", 0, 0.1583, 0.3449]], "relaxed_in": "r²SCAN", "starting_structure": "a calculated one from the Alexandria database"}, "ground_state": {"method": "r²SCAN", "program": "our DFT code", "energy_above_hull_meV_per_atom": 8, "magnetic_order": "none"}, "run_times": {"this_property": ["Our DFT code, r²SCAN single point with Bader charges (17 atoms, 6×6×6 k-mesh): 57 s on 4 vCPUs (Intel Xeon)."]}}